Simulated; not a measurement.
{"formula": "TiTe2", "space_group": "P-3m1", "property": "relaxed structure and ground state", "method": {"name": "rev-vdW-DF2", "program": "VASP 6.6.1", "in_general": "The crystal is relaxed with density functional theory in VASP, a plane-wave PAW code, using rev-vdW-DF2, a nonlocal van der Waals functional, with spin. DFT starts from a learned potential's guess (PET-MAD or PET-OMat) where that lies near the starting structure, and from the starting structure too where the guess goes far. A few collinear magnetic orders are tried wherever a moment survives, and the relaxation keeps the starting symmetry unless such an order lowers it. All this is at 0 K, for perfectly ordered crystals, without zero-point energy, spin–orbit coupling or a Hubbard U. VASP gives the energies, forces and stresses, and our own optimiser moves the atoms and the cell, with the stress corrected for the finite cutoff."}, "values": {"volume_Å3_per_atom": 26.54, "density_g_per_cm3": 6.32, "formation_energy_eV_per_atom": -0.711, "band_gap_eV": 0.0, "magnetic_order": "none"}, "structure": {"cell": {"a": 3.753, "c": 6.526}, "sites": [["Ti", "1a", 0, 0, 0], ["Te", "2d", "1/3", "2/3", 0.2638]], "relaxed_in": "rev-vdW-DF2", "starting_structure": "a measured one from the Crystallography Open Database", "before_relaxation": {"space_group": "P-3m1", "cell": {"a": 3.777, "c": 6.498}, "sites": [["Ti", "1a", 0, 0, 0], ["Te", "2d", "1/3", "2/3", 0.2628]]}}, "measured": ["Measured at an unlisted temperature: a = 3.777 Å and c = 6.498 Å (Arnaud and Chevreton, Journal of Solid State Chemistry, 1981; COD 1008063). The relaxed volume is 0.8% smaller. In the measured cell, the relaxed fractional coordinates put every atom within 0.01 Å of its measured place."], "notes_on_the_results": {"notes": ["Relaxed TiTe₂: space group P-3m1, 3 atoms in the primitive cell, 26.54 Å³ per atom, 6.32 g/cm³", "Neighbours: Ti has 6 Te at 2.77 Å [TiTe₆ octahedron, angles 85 to 95°]. Te has 3 Ti at 2.77 Å. The shortest Ti–Ti distance is 3.75 Å.", "The strongest bonds, judged by their lengths, form layers, and the shortest contact between those is Te–Te at 3.77 Å.", "Formation energy: −0.711 eV per atom, from ω-Ti (space group P6/mmm; rev-vdW-DF2 puts this form 11 meV per atom lower than hcp Ti) and trigonal Te (space group P3_121).", "Magnetism: no moments. No lower state came from starting with parallel spins.", "Band gap (rev-vdW-DF2): none, so it is a metal. The density of states at the Fermi level, averaged over about 0.1 eV, is 0.52 per eV per atom."]}, "run_times": {"this_calculation": ["VASP, rev-vdW-DF2 single point, 3 runs (3 atoms, light settings): from 22 s (375 k-points) to 35 s (375 k-points, spin-polarised) on 16 vCPUs, summing to 84 s.", "The learned potential PET-OMat, finite-difference Hessian to precondition DFT's relaxation, 2 runs (3 atoms): 11 to 12 s each on 4 vCPUs (AMD EPYC).", "VASP, rev-vdW-DF2 relaxation, 2 runs (3 atoms): 97 s (288 k-points, 6 steps) and 2.6 min (1,536 k-points, 3 steps) on 16 vCPUs (AMD EPYC).", "VASP, rev-vdW-DF2 single point with band energies (3 atoms, 648 k-points, bands at 161 k-points): 53 s on 16 vCPUs (AMD EPYC).", "Together these used 1.8 vCPU-hours."]}}